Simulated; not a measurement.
{"material": "amorphous Sb₄₇Se₅₃", "family": "infrared chalcogenide glasses", "design": {"base": "Se", "second": "Sb", "second_percent": 47, "third": null, "third_percent": 0, "fourth": null, "fourth_percent": 0}, "nominal_atomic_percent": {"Sb": 47.0, "Se": 53.0}, "method": "One cell of this glass, which learned potentials quenched from the melt and DFT then relaxed. One cell's values scatter about the glass's. The melts were cooled under a load, which was chosen to bring six trial glasses near their measured densities. So fast a quench leaves more disorder than a real glass has, and the composition may really crystallise or unmix. VASP then calculated the cells in r²SCAN+rVV10 at one k-point, without spin. A cell counts as relaxed if no force is over 0.15 eV/Å. A learned potential proposes how the ions follow a strain or a field, and directions in which it slides are pinned. That can leave one cell's modulus a fifth too high. The moduli are Voigt's averages, an upper bound. Neighbours are counted within 0.4 Å of the sum of their covalent radii but not across four-membered rings, and their means are over the atoms. The mean bond length averages each kind of bond's median. The formation energy is from the elements' crystals and molecules, whose runs had their own cutoff and k-meshes, with no correction. The electrons' responses are plain r²SCAN's. The spectrum is of independent electrons on a finer mesh, with the empty bands raised by HSE06's shift. Tauc's line is fitted where α is 100,000 to 400,000 per cm. The index is at 1550 nm, from that spectrum alone. The index leaves out the defects' absorption, below the Tauc gap or under 0.25 eV in r²SCAN. A nearly gapless cell's index can be a fifth from the others'.", "check_against_measurements": {"summary": "Against measurements on chalcogenide films and glasses, this method's mean error, and its root-mean-square error in a change, were: density 3% low and 4% (32 cases, and 1 with no value); Young's modulus 14% low and 20% (32 cases); index 7% high and 11% (18 cases); dielectric constant κ 4% high and 24% (8 cases, and 2 with no value); Tauc gap 22% low and 29% (27 cases). Over amorphous materials of all sorts, they were 1% high and 2% for 50 bond lengths, and 1% high and 13% for 53 coordination numbers. Between like materials the Tauc gap did no better than predicting no change. There were too few cases to judge dielectric constant κ. No formation energy or thermal conductivity was compared.", "properties": {"density": {"bar": "met", "least_change_taken_as_resolved": "10%"}, "Young's modulus": {"bar": "missed, with an error in a change of 20%, against a bar of 13% and 44% for predicting no change", "least_change_taken_as_resolved": "22%"}, "refractive index": {"bar": "missed, with an error in a change of 11%, against a bar of 3.5% and 22% for predicting no change", "least_change_taken_as_resolved": "13%"}, "mean bond length": {"bar": "missed, with an error in a change of 2.7% among films, against a bar of 2% and 22% for predicting no change", "least_change_taken_as_resolved": "4%"}, "mean coordination number": {"bar": "missed, with an error in a change of 13% (15% among films), against a bar of 10% and 69% for predicting no change", "least_change_taken_as_resolved": "17%"}}, "failed": {"Tauc gap, between like materials": "an error in a change of 29%, against a bar of 9% and 24% for predicting no change"}}, "atoms_in_the_cell": {"Sb": 46, "Se": 52}, "density_g_per_cm3": 5.353, "youngs_modulus_gpa": 23.125, "mean_coordination": 2.531, "mean_bond_length_angstrom": 2.677, "formation_energy_ev_per_atom": -0.158, "static_dielectric_constant": 26.647, "refractive_index": 3.583, "tauc_gap_ev": 1.167, "bulk_modulus_gpa": 18.224, "shear_modulus_gpa": 8.974, "electronic_dielectric_constant": 11.888, "hse06_gap_between_levels_at_gamma_ev": 1.281, "failures": [], "structure_from_the_learned_potential": {"cubic_cell_side_angstrom": 14.328, "positions_angstrom": {"Sb": [[3.256, 1.201, 11.1], [4.64, 4.301, 0.286], [6.14, 6.904, 3.057], [2.342, 5.47, 3.392], [8.552, 9.641, 1.892], [8.277, 10.343, 13.445], [10.806, 8.065, 6.661], [0.865, 9.654, 9.665], [3.29, 13.138, 13.652], [11.799, 5.117, 13.291], [10.913, 11.318, 2.055], [9.701, 0.758, 6.453], [4.894, 3.558, 7.587], [0.327, 6.824, 6.572], [9.327, 7.789, 12.593], [8.783, 4.626, 7.093], [5.216, 2.283, 3.662], [4.645, 11.25, 8.841], [7.259, 12.483, 9.074], [14.002, 12.391, 4.116], [13.691, 13.897, 9.771], [9.847, 5.298, 3.137], [12.923, 7.687, 2.526], [0.668, 0.026, 6.013], [13.159, 7.928, 10.97], [8.37, 0.927, 11.558], [12.872, 3.214, 5.548], [7.733, 9.772, 5.735], [3.762, 8.86, 5.659], [0.807, 2.949, 13.865], [5.697, 9.226, 13.944], [11.534, 11.689, 11.853], [10.361, 6.3, 8.933], [12.095, 11.609, 6.15], [4.004, 12.46, 3.595], [12.43, 0.296, 3.071], [5.651, 0.142, 7.642], [4.935, 9.102, 11.097], [11.834, 2.812, 9.938], [7.26, 12.149, 2.832], [6.82, 5.594, 11.226], [11.738, 1.262, 13.411], [8.05, 2.021, 1.006], [1.045, 11.584, 0.265], [1.347, 7.636, 13.918], [2.409, 4.403, 8.856]], "Se": [[12.761, 1.035, 7.066], [11.081, 13.263, 9.826], [11.462, 3.224, 0.78], [0.996, 0.744, 12.54], [9.488, 2.363, 8.586], [1.505, 4.363, 6.359], [13.816, 4.15, 11.91], [10.376, 2.558, 4.687], [6.804, 2.43, 13.055], [3.142, 12.939, 10.726], [14.312, 2.07, 3.652], [13.383, 8.85, 13.395], [1.98, 1.777, 8.897], [8.383, 6.669, 4.811], [7.153, 4.121, 2.311], [6.749, 13.253, 11.499], [5.789, 1.994, 9.515], [2.11, 9.451, 1.313], [3.668, 0.393, 4.79], [13.088, 9.361, 7.153], [6.547, 5.507, 8.104], [9.578, 14.152, 13.598], [3.764, 6.583, 1.382], [5.8, 9.109, 7.445], [7.222, 12.278, 5.523], [2.047, 13.328, 2.006], [1.21, 7.847, 4.297], [4.4, 6.527, 11.052], [12.226, 6.023, 4.4], [2.168, 7.649, 8.239], [2.75, 4.267, 12.76], [6.05, 0.582, 1.904], [9.56, 13.429, 2.788], [10.894, 10.053, 4.32], [3.206, 2.877, 1.941], [7.222, 1.51, 5.982], [5.336, 11.768, 0.162], [12.511, 4.81, 8.437], [10.544, 7.107, 1.344], [2.446, 9.558, 11.794], [0.002, 5.888, 1.225], [10.115, 3.925, 11.573], [7.347, 6.374, 13.711], [11.13, 9.47, 10.522], [7.89, 7.837, 10.363], [13.137, 14.057, 0.628], [0.31, 12.442, 7.849], [4.592, 5.738, 4.842], [2.867, 11.355, 5.69], [5.254, 9.356, 3.546], [9.353, 9.931, 7.77], [14.1, 11.874, 11.45]]}}, "structure_relaxed_by_dft": {"cubic_cell_side_angstrom": 14.441, "positions_angstrom": {"Sb": [[3.112, 1.448, 11.329], [4.488, 4.446, 0.2], [6.265, 6.98, 3.017], [2.437, 5.465, 3.421], [8.666, 9.606, 1.824], [8.228, 10.293, 13.505], [10.839, 8.184, 6.773], [0.897, 9.724, 9.768], [3.239, 13.126, 13.955], [11.506, 4.975, 13.304], [11.137, 11.079, 1.945], [9.665, 1.055, 6.146], [5.015, 3.334, 7.572], [0.492, 6.865, 6.736], [9.626, 7.903, 12.651], [8.856, 4.676, 7.106], [5.346, 2.443, 3.627], [4.089, 12.032, 8.891], [6.811, 12.074, 9.952], [14.141, 12.503, 4.214], [13.97, 13.895, 9.891], [10.086, 5.599, 3.044], [13.26, 7.825, 2.66], [0.763, 0.08, 6.036], [13.308, 8.024, 11.146], [8.102, 0.963, 11.54], [13.17, 3.266, 5.633], [7.838, 9.974, 5.702], [3.991, 9.008, 5.718], [0.615, 3.048, 14.156], [5.644, 9.121, 13.879], [11.613, 11.792, 11.895], [10.462, 6.341, 9.066], [12.249, 11.733, 6.283], [4.134, 12.666, 3.774], [12.538, 0.328, 3.21], [5.981, 13.95, 7.789], [4.937, 8.873, 11.045], [11.917, 2.744, 9.776], [7.526, 12.231, 2.521], [7.179, 5.401, 11.453], [11.684, 1.182, 13.467], [8.0, 2.014, 0.94], [0.929, 11.627, 0.441], [1.38, 7.709, 14.12], [2.696, 4.554, 8.986]], "Se": [[12.867, 1.033, 7.03], [11.314, 13.418, 9.896], [11.314, 3.133, 0.731], [1.064, 0.784, 12.925], [9.519, 2.357, 8.483], [1.783, 4.519, 6.518], [13.666, 4.043, 12.121], [10.701, 2.96, 4.687], [6.736, 2.565, 13.131], [2.752, 13.321, 10.782], [0.141, 1.975, 3.743], [13.558, 9.022, 13.544], [1.624, 2.197, 9.339], [8.438, 6.79, 4.726], [7.043, 4.098, 2.187], [6.292, 13.61, 11.964], [5.574, 1.538, 9.417], [2.066, 9.525, 1.445], [3.701, 0.428, 4.962], [13.168, 9.398, 7.209], [6.59, 5.297, 8.269], [9.433, 14.293, 13.522], [3.742, 6.703, 1.441], [5.849, 9.759, 7.447], [7.402, 12.487, 5.14], [2.122, 13.416, 2.028], [1.278, 7.826, 4.43], [4.712, 6.305, 11.692], [12.318, 6.131, 4.417], [2.311, 7.921, 8.314], [2.45, 4.412, 12.943], [6.091, 0.549, 2.006], [9.899, 13.338, 2.31], [10.999, 10.191, 4.376], [3.184, 2.942, 1.887], [7.359, 2.139, 5.777], [5.188, 11.537, 0.3], [12.589, 4.815, 8.363], [10.947, 7.391, 1.303], [2.564, 9.603, 11.85], [0.1, 5.965, 1.323], [10.101, 3.72, 11.454], [8.171, 6.024, 13.835], [11.323, 9.577, 10.511], [8.114, 7.7, 10.475], [13.057, 14.15, 0.714], [0.288, 12.483, 7.849], [4.766, 5.706, 4.754], [2.682, 11.28, 5.429], [5.441, 9.426, 3.558], [9.424, 10.133, 7.8], [14.198, 11.948, 11.647]]}}, "run_times": ["melt and quench on a learned NEP in LAMMPS, and an anneal on PET-MAD-S 1.6, 6 runs (98 to 102 atoms): 684 to 1,427 s each on 4 vCPUs (AMD EPYC, Intel Xeon).", "r²SCAN+rVV10 relaxation in VASP, 5 runs (98 to 102 atoms): 495 to 1,162 s each on 16 vCPUs (AMD EPYC, Intel Xeon).", "r²SCAN response to a field in VASP, 3 runs (98 to 102 atoms): 1,680 to 2,745 s each on 16 vCPUs (AMD EPYC).", "r²SCAN+rVV10 force constants in VASP, 3 runs (98 to 102 atoms): 375 to 525 s each on 16 vCPUs (AMD EPYC, Intel Xeon).", "r²SCAN+rVV10 elastic constants in VASP, 5 runs (98 to 102 atoms): 613 to 961 s each on 16 vCPUs (AMD EPYC, Intel Xeon).", "HSE06 levels in VASP, 3 runs (98 to 102 atoms): 153 to 184 s each on 16 vCPUs (AMD EPYC, Intel Xeon).", "r²SCAN optical spectrum in VASP, 3 runs (98 to 102 atoms): 559 to 777 s each on 16 vCPUs (AMD EPYC)."]}